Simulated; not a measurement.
{"material": "amorphous Ti₀.₈Y₀.₂O₁.₉ on monolayer MoS₂", "family": "amorphous insulators on monolayer channels", "design": {"channel": "MoS2", "host": "Ti", "guest": "Y", "share": 0.2, "nitrogen": 0}, "what": "one periodic stack of amorphous Ti₀.₈Y₀.₂O₁.₉ and monolayer MoS₂, with two interfaces", "formula": "Mo12Ti32Y8H8O80S24", "method": "A stack is periodic, with one perfect trigonal prismatic sheet of 12 formula units between the two faces of a film of the insulator. The film was melted and quenched alone by the learned potential PET-MAD, with every mass set to 25 u, and four hydrogens on each face, which extra anions balance (two H₂O in an oxide). Restraints kept it within 21 Å, the anions apart, and each hydrogen on an anion near its face. That potential, with D3's dispersion, laid the sheet on the film and set the stack's height. Then r²SCAN+rVV10 relaxed its atoms for up to about eight steps at Γ, and r²SCAN at one other k-point lined up the sheet and the film's middle by the potentials at their atoms. The insulator's edges are medians over 6 cells of the glass alone, which PET-MAD quenched and r²SCAN relaxed. They are from PBE0 with 1/ε∞ of exact exchange, in one snapshot of PET-MAD's zero-point and 300 K vibrations. The sheet is cut from the 2H crystal, as r²SCAN+rVV10 relaxes that. Its edges are the free sheet's in HSE06, each moved as spin–orbit coupling moves r²SCAN's. The code is our DFT code, but for the crystal, the spin–orbit shifts and the glass's ε∞, which are VASP's.", "check_against_measurements": {"summary": "This method failed its check, against 20 barriers for holes by photoemission on MoS₂ and WS₂ of one or more layers. A change of insulator was 1.31 eV off (root mean square), where 0.5 was allowed and predicting no change gives 1.28. The values were 1.0 eV off, and the worst, one each of TiO₂ and ZnO, 2.5 eV. Three changes of channel on silica were 0.95 eV off, against 0.57. Six conduction edges by internal photoemission were from 0.4 eV too low to 1.4 eV too high. These figures are from before hydrogen was tethered to the anions in the melt. The channel's gap, which the barrier for electrons subtracts, is unchecked, as are the density, the permittivity and the bonds.", "properties": {}}, "caveats": ["The barriers rest on the dipoles of the film's faces, which the potential and the assumed amount of hydrogen set, and the standard errors leave that out. The potential feels no long-range field, and nothing keeps a film unpolarised. So a stack's barriers are for the film's middle, between faces whose own can differ by 2 eV. An insulator that is grown on a sheet may meet it quite differently, and its screening of the sheet's gap isn't included.", "A stack has a gap if r²SCAN gives it over 0.3 eV at its one k-point. The others are averaged in, and the mean is unsound if they are the majority.", "By our own rule, a cell is partly crystallised if its cations' strongest Bragg peak is over half a perfect crystal's. Glassy ones have 0.15 to 0.4 of it, and some lie between.", "The hybrid's gaps of these glasses can miss those of real films by about 2 eV either way. Silica's is 9.9 eV against a measured 8.9 (Afanas'ev and Stesmans, 2000).", "The quick quench leaves defects in some films, such as molecules of water, or silicon with under four anions."], "against_photoemission": "This very pair wasn't compared. In the check's TiO₂ on monolayer MoS₂, the barrier for holes is within 0.1 eV of one group's measured value. In the check's TiO₂ on multilayer MoS₂, the barrier for holes is 2.49 eV above one group's measured value. Those two groups' measurements conflict by about 2.5 eV, once the calculated change with thickness is allowed for. This design may miss by another amount.", "this_stack": {"electron_barrier_ev": 0.83, "hole_barrier_ev": 2.004, "r2scan_gap_at_one_k_point_ev": 1.997}, "mean_of_all_stacks": {"electron_barrier_ev": 1.047, "hole_barrier_ev": 1.788, "percent_with_a_gap": 100.0}, "partly_crystallised": false, "strongest_bragg_peak_of_the_cations": 0.228, "closest_pair_across_without_hydrogen": {"atoms": "S–O", "angstrom": 2.82}, "hydrogens_on_no_anion": 0, "oxygens_with_two_or_more_hydrogens": 2, "quench_ps": 14.7, "structure_from_learned_potential": {"lattice_angstrom": [[11.0, 0.0, 0.0], [-5.5, 9.526, 0.0], [0.0, 0.0, 24.084]], "sites_fractional": [["Mo", 0.1552, 0.6566, 0.0611], ["S", 0.8215, 0.3214, 0.9964], ["S", 0.8215, 0.3223, 0.1255], ["Mo", 0.323, 0.9887, 0.0607], ["S", 0.9891, 0.6561, 0.9962], ["S", 0.9882, 0.6561, 0.1258], ["Mo", 0.1559, 0.1556, 0.0601], ["S", 0.8224, 0.8231, 0.9963], ["S", 0.8223, 0.8235, 0.1254], ["Mo", 0.3221, 0.4887, 0.0605], ["S", 0.9885, 0.1555, 0.9959], ["S", 0.9899, 0.1555, 0.1252], ["Mo", 0.4895, 0.8224, 0.061], ["S", 0.153, 0.4887, 0.9977], ["S", 0.1544, 0.4887, 0.1244], ["Mo", 0.4891, 0.3213, 0.0599], ["S", 0.1563, 0.9883, 0.9961], ["S", 0.1564, 0.9899, 0.125], ["Mo", 0.6556, 0.6564, 0.0607], ["S", 0.3222, 0.3227, 0.9955], ["S", 0.3235, 0.3217, 0.1242], ["Mo", 0.8223, 0.9894, 0.0607], ["S", 0.4886, 0.656, 0.9963], ["S", 0.4886, 0.655, 0.1254], ["Mo", 0.6551, 0.1547, 0.061], ["S", 0.3227, 0.8219, 0.9964], ["S", 0.3231, 0.8233, 0.1253], ["Mo", 0.8226, 0.4891, 0.0606], ["S", 0.4892, 0.154, 0.996], ["S", 0.4888, 0.1558, 0.1252], ["Mo", 0.9889, 0.8225, 0.0609], ["S", 0.6564, 0.4899, 0.9959], ["S", 0.6556, 0.4887, 0.1243], ["Mo", 0.9874, 0.3207, 0.061], ["S", 0.6556, 0.9889, 0.9965], ["S", 0.6562, 0.9893, 0.1254], ["O", 0.9957, 0.1637, 0.2733], ["Y", 0.6255, 0.1641, 0.5988], ["Y", 0.8536, 0.8552, 0.7765], ["O", 0.7636, 0.5892, 0.5067], ["O", 0.7817, 0.6422, 0.2423], ["Ti", 0.0082, 0.1914, 0.5274], ["Ti", 0.4823, 0.755, 0.7835], ["Ti", 0.441, 0.0622, 0.7565], ["O", 0.5175, 0.2911, 0.5921], ["Ti", 0.603, 0.9663, 0.6921], ["O", 0.6137, 0.8138, 0.5223], ["O", 0.563, 0.5658, 0.584], ["Ti", 0.1545, 0.989, 0.6852], ["O", 0.5387, 0.96, 0.767], ["O", 0.4929, 0.1176, 0.355], ["O", 0.5759, 0.9292, 0.6123], ["Y", 0.6124, 0.8537, 0.3546], ["O", 0.7013, 0.6162, 0.7405], ["O", 0.2706, 0.8122, 0.6462], ["O", 0.2494, 0.509, 0.891], ["O", 0.1189, 0.5259, 0.6552], ["O", 0.1064, 0.8478, 0.5148], ["Ti", 0.0751, 0.0704, 0.3174], ["O", 0.4922, 0.7608, 0.6988], ["O", 0.6154, 0.6286, 0.4338], ["Y", 0.1807, 0.5466, 0.5315], ["O", 0.0788, 0.3746, 0.8028], ["O", 0.5116, 0.9055, 0.4343], ["Ti", 0.2043, 0.5495, 0.8217], ["O", 0.5063, 0.4085, 0.2362], ["O", 0.7563, 0.3564, 0.5384], ["Ti", 0.9062, 0.9004, 0.6165], ["O", 0.5782, 0.4687, 0.3381], ["Ti", 0.0889, 0.7232, 0.7702], ["O", 0.5083, 0.2362, 0.7726], ["Ti", 0.6535, 0.5953, 0.6708], ["O", 0.3796, 0.5596, 0.7876], ["O", 0.9789, 0.6266, 0.7075], ["O", 0.7915, 0.082, 0.6848], ["O", 0.2175, 0.3737, 0.23], ["O", 0.1163, 0.9912, 0.381], ["Ti", 0.6725, 0.2175, 0.3575], ["O", 0.5306, 0.3456, 0.4891], ["O", 0.0708, 0.881, 0.6196], ["O", 0.0477, 0.0727, 0.4873], ["Ti", 0.2905, 0.6774, 0.6752], ["O", 0.2656, 0.2654, 0.5479], ["O", 0.7594, 0.9207, 0.4352], ["Ti", 0.6485, 0.4691, 0.5643], ["O", 0.6425, 0.7905, 0.8079], ["O", 0.2544, 0.6885, 0.7497], ["O", 0.5307, 0.0848, 0.683], ["O", 0.8682, 0.623, 0.3454], ["O", 0.2435, 0.9419, 0.7401], ["Ti", 0.9763, 0.5587, 0.3728], ["O", 0.2567, 0.2528, 0.7895], ["O", 0.8156, 0.1206, 0.5288], ["O", 0.6835, 0.3708, 0.4076], ["O", 0.0051, 0.8039, 0.8024], ["O", 0.9638, 0.0844, 0.6036], ["O", 0.5501, 0.0958, 0.5091], ["O", 0.1907, 0.4542, 0.3468], ["O", 0.9224, 0.7912, 0.4481], ["Ti", 0.3718, 0.9253, 0.4706], ["Y", 0.4658, 0.4156, 0.7733], ["Ti", 0.6597, 0.4678, 0.2711], ["O", 0.2527, 0.1688, 0.302], ["O", 0.715, 0.7837, 0.6444], ["O", 0.3736, 0.9952, 0.84], ["O", 0.2511, 0.6264, 0.2383], ["Ti", 0.7578, 0.7692, 0.4786], ["Ti", 0.6687, 0.2762, 0.4762], ["O", 0.4545, 0.6408, 0.3226], ["Ti", 0.9381, 0.2255, 0.3314], ["O", 0.408, 0.8465, 0.3177], ["O", 0.3604, 0.6207, 0.6023], ["O", 0.311, 0.0778, 0.4725], ["Ti", 0.9485, 0.2265, 0.6485], ["O", 0.2448, 0.8601, 0.4188], ["O", 0.8492, 0.3287, 0.6421], ["Ti", 0.1101, 0.9689, 0.4549], ["O", 0.0796, 0.6157, 0.8277], ["Ti", 0.953, 0.5273, 0.6447], ["O", 0.0245, 0.6184, 0.57], ["Ti", 0.3762, 0.1977, 0.534], ["Ti", 0.2969, 0.6583, 0.3124], ["Ti", 0.9557, 0.667, 0.5019], ["O", 0.2572, 0.1626, 0.6678], ["Y", 0.285, 0.3557, 0.6307], ["Ti", 0.5547, 0.7556, 0.592], ["Ti", 0.6812, 0.0025, 0.4759], ["O", 0.2948, 0.5651, 0.4539], ["O", 0.0799, 0.3359, 0.5845], ["O", 0.7622, 0.5323, 0.63], ["Y", 0.2709, 0.9415, 0.3357], ["O", 0.7418, 0.0978, 0.3318], ["O", 0.4689, 0.4625, 0.6859], ["O", 0.0909, 0.2761, 0.695], ["O", 0.9561, 0.0695, 0.8024], ["O", 0.9051, 0.3771, 0.348], ["O", 0.3047, 0.7916, 0.5272], ["O", 0.8094, 0.8641, 0.3213], ["O", 0.7301, 0.1745, 0.4316], ["O", 0.0015, 0.5741, 0.4521], ["O", 0.0342, 0.1795, 0.3767], ["O", 0.3609, 0.3699, 0.4043], ["O", 0.3771, 0.7617, 0.8492], ["O", 0.0635, 0.9015, 0.2818], ["Ti", 0.8835, 0.7642, 0.2975], ["Y", 0.3636, 0.4032, 0.3049], ["Ti", 0.2127, 0.4067, 0.419], ["O", 0.0731, 0.3381, 0.4773], ["O", 0.3384, 0.0345, 0.5782], ["Ti", 0.2124, 0.8547, 0.5795], ["O", 0.6876, 0.3054, 0.278], ["O", 0.9748, 0.948, 0.6988], ["O", 0.1365, 0.6761, 0.3379], ["O", 0.852, 0.8297, 0.549], ["Ti", 0.0884, 0.226, 0.7742], ["Ti", 0.5534, 0.4493, 0.4156], ["H", 0.1231, 0.2929, 0.2378], ["H", 0.2845, 0.6994, 0.2106], ["H", 0.2096, 0.4572, 0.223], ["H", 0.6237, 0.2306, 0.2538], ["H", 0.2025, 0.4099, 0.8985], ["H", 0.367, 0.9027, 0.8487], ["H", 0.2855, 0.9898, 0.8489], ["H", 0.4094, 0.7423, 0.8835]]}, "structure_after_r2scan": {"lattice_angstrom": [[11.0, 0.0, 0.0], [-5.5, 9.526, 0.0], [0.0, 0.0, 24.084]], "sites_fractional": [["Mo", 0.1303, 0.6454, 0.0586], ["S", 0.7976, 0.3112, 0.9935], ["S", 0.7967, 0.312, 0.1235], ["Mo", 0.2981, 0.9795, 0.0584], ["S", 0.9651, 0.6461, 0.9933], ["S", 0.9641, 0.6454, 0.1235], ["Mo", 0.1314, 0.1457, 0.0582], ["S", 0.7981, 0.8124, 0.9935], ["S", 0.7981, 0.8122, 0.1235], ["Mo", 0.2974, 0.4785, 0.0585], ["S", 0.9642, 0.1454, 0.9936], ["S", 0.9649, 0.1448, 0.1236], ["Mo", 0.4649, 0.8118, 0.0586], ["S", 0.1281, 0.4775, 0.9949], ["S", 0.1296, 0.4779, 0.1229], ["Mo", 0.465, 0.3123, 0.0578], ["S", 0.1313, 0.9788, 0.9935], ["S", 0.1312, 0.9793, 0.1233], ["Mo", 0.6317, 0.6458, 0.0585], ["S", 0.2975, 0.3125, 0.9931], ["S", 0.2991, 0.3118, 0.1226], ["Mo", 0.798, 0.9785, 0.0586], ["S", 0.4646, 0.6454, 0.9938], ["S", 0.4646, 0.6447, 0.1235], ["Mo", 0.6306, 0.1451, 0.0584], ["S", 0.2978, 0.8119, 0.9937], ["S", 0.2981, 0.8128, 0.123], ["Mo", 0.7987, 0.4791, 0.0579], ["S", 0.4645, 0.145, 0.9933], ["S", 0.4647, 0.1465, 0.1233], ["Mo", 0.9645, 0.8121, 0.0585], ["S", 0.632, 0.4797, 0.9931], ["S", 0.6324, 0.4786, 0.1222], ["Mo", 0.963, 0.3108, 0.059], ["S", 0.6311, 0.9783, 0.9937], ["S", 0.6313, 0.9787, 0.1234], ["O", 0.9874, 0.1559, 0.2717], ["Y", 0.6365, 0.1684, 0.599], ["Y", 0.8622, 0.8594, 0.777], ["O", 0.7769, 0.5963, 0.5076], ["O", 0.7834, 0.6344, 0.2449], ["Ti", 0.0152, 0.1954, 0.5282], ["Ti", 0.4929, 0.7624, 0.7851], ["Ti", 0.4503, 0.068, 0.757], ["O", 0.5279, 0.295, 0.5929], ["Ti", 0.6128, 0.9724, 0.6935], ["O", 0.6193, 0.8188, 0.5216], ["O", 0.5759, 0.5724, 0.5836], ["Ti", 0.1623, 0.9843, 0.6863], ["O", 0.5492, 0.9678, 0.7683], ["O", 0.4869, 0.1144, 0.3585], ["O", 0.5891, 0.9347, 0.6134], ["Y", 0.6141, 0.8506, 0.3556], ["O", 0.7108, 0.6188, 0.7414], ["O", 0.2766, 0.8169, 0.6469], ["O", 0.2612, 0.5114, 0.8913], ["O", 0.1301, 0.5327, 0.6525], ["O", 0.1132, 0.8518, 0.5153], ["Ti", 0.0713, 0.0679, 0.316], ["O", 0.5024, 0.7691, 0.7012], ["O", 0.6254, 0.6306, 0.4336], ["Y", 0.1919, 0.5502, 0.5375], ["O", 0.0869, 0.3802, 0.8024], ["O", 0.5172, 0.9087, 0.4347], ["Ti", 0.2156, 0.5533, 0.8225], ["O", 0.4971, 0.4083, 0.2358], ["O", 0.7652, 0.3604, 0.5385], ["Ti", 0.9148, 0.9043, 0.6177], ["O", 0.5801, 0.4662, 0.3375], ["Ti", 0.0987, 0.7267, 0.7715], ["O", 0.518, 0.2427, 0.7722], ["Ti", 0.6644, 0.5978, 0.6714], ["O", 0.3916, 0.5666, 0.7881], ["O", 0.9903, 0.6315, 0.7075], ["O", 0.8025, 0.0871, 0.6873], ["O", 0.2129, 0.3799, 0.2336], ["O", 0.1249, 0.9991, 0.3814], ["Ti", 0.6667, 0.2133, 0.3577], ["O", 0.5414, 0.3529, 0.4904], ["O", 0.0779, 0.8842, 0.619], ["O", 0.0558, 0.0788, 0.4877], ["Ti", 0.3003, 0.6831, 0.6755], ["O", 0.2763, 0.2673, 0.55], ["O", 0.7661, 0.9233, 0.4354], ["Ti", 0.6573, 0.4724, 0.5635], ["O", 0.6535, 0.797, 0.8091], ["O", 0.2618, 0.6893, 0.7498], ["O", 0.5381, 0.0886, 0.6834], ["O", 0.876, 0.6245, 0.3508], ["O", 0.2521, 0.941, 0.7427], ["Ti", 0.986, 0.5562, 0.371], ["O", 0.2706, 0.2634, 0.7905], ["O", 0.823, 0.1256, 0.5285], ["O", 0.6839, 0.3678, 0.4072], ["O", 0.01, 0.8035, 0.8029], ["O", 0.9709, 0.0881, 0.6046], ["O", 0.5578, 0.1008, 0.5095], ["O", 0.2014, 0.4711, 0.3535], ["O", 0.9313, 0.7976, 0.4486], ["Ti", 0.3774, 0.9282, 0.4702], ["Y", 0.4815, 0.4252, 0.7751], ["Ti", 0.651, 0.4593, 0.2692], ["O", 0.2478, 0.1716, 0.3], ["O", 0.7237, 0.7863, 0.6464], ["O", 0.389, 0.0054, 0.8417], ["O", 0.2588, 0.6338, 0.2367], ["Ti", 0.7661, 0.7728, 0.4792], ["Ti", 0.6777, 0.2778, 0.4761], ["O", 0.4585, 0.6418, 0.3212], ["Ti", 0.9259, 0.2137, 0.3299], ["O", 0.4134, 0.8491, 0.3195], ["O", 0.3745, 0.6291, 0.6048], ["O", 0.3187, 0.0821, 0.4728], ["Ti", 0.9588, 0.2307, 0.65], ["O", 0.2459, 0.8605, 0.4199], ["O", 0.8605, 0.3331, 0.6422], ["Ti", 0.1175, 0.9741, 0.4547], ["O", 0.0937, 0.6233, 0.8297], ["Ti", 0.9617, 0.5327, 0.6442], ["O", 0.0332, 0.622, 0.5692], ["Ti", 0.3873, 0.2013, 0.5344], ["Ti", 0.303, 0.6635, 0.3111], ["Ti", 0.9673, 0.67, 0.4998], ["O", 0.2664, 0.1585, 0.6698], ["Y", 0.2934, 0.3516, 0.6337], ["Ti", 0.5677, 0.7609, 0.5922], ["Ti", 0.6872, 0.0032, 0.4763], ["O", 0.3158, 0.5749, 0.462], ["O", 0.0914, 0.3374, 0.5863], ["O", 0.7731, 0.5368, 0.6299], ["Y", 0.2675, 0.9372, 0.3356], ["O", 0.7303, 0.0886, 0.3311], ["O", 0.4798, 0.4651, 0.6866], ["O", 0.1037, 0.2791, 0.6958], ["O", 0.9704, 0.0739, 0.802], ["O", 0.9054, 0.3731, 0.345], ["O", 0.3126, 0.7961, 0.5278], ["O", 0.8102, 0.859, 0.3231], ["O", 0.7351, 0.1753, 0.4306], ["O", 0.0103, 0.575, 0.4496], ["O", 0.0257, 0.1717, 0.3743], ["O", 0.3667, 0.3745, 0.4056], ["O", 0.387, 0.7669, 0.8504], ["O", 0.0617, 0.8971, 0.2836], ["Ti", 0.8834, 0.7571, 0.3002], ["Y", 0.3621, 0.4043, 0.3067], ["Ti", 0.2274, 0.4227, 0.424], ["O", 0.0836, 0.3461, 0.4792], ["O", 0.3494, 0.038, 0.5786], ["Ti", 0.2208, 0.8593, 0.5793], ["O", 0.6773, 0.2963, 0.278], ["O", 0.9824, 0.9465, 0.699], ["O", 0.1413, 0.6824, 0.3347], ["O", 0.855, 0.8371, 0.5496], ["Ti", 0.1016, 0.2334, 0.775], ["Ti", 0.5591, 0.4504, 0.4157], ["H", 0.1186, 0.2971, 0.2376], ["H", 0.2902, 0.7063, 0.2088], ["H", 0.2061, 0.4628, 0.2233], ["H", 0.6201, 0.2204, 0.2528], ["H", 0.2206, 0.4127, 0.899], ["H", 0.3833, 0.9137, 0.8509], ["H", 0.3016, 0.9994, 0.8526], ["H", 0.4152, 0.7459, 0.8855]]}, "definitions": "The barrier for holes is the channel's valence edge less the insulator's, and that for electrons is the insulator's conduction edge less the channel's. By our own rule, the glass's valence edge passes over one filled level for every 20 anions, which in oxides usually puts it 0.2 to 0.7 eV under the highest, and with nitrogen can put it further. Its conduction edge passes over up to as many empty levels that are spread over fewer than ten atoms.", "run_times": ["r²SCAN and HSE06 on the channel in our DFT code, 2 runs (3 to 12 atoms): 8 to 30 s each on 16 vCPUs (AMD EPYC, Intel Xeon).", "melt, quench and vibrations of the glass with PET-MAD, 6 runs (116 atoms): 1,840 to 1,941 s each on 4 vCPUs (AMD EPYC).", "r²SCAN relaxation of the glass in our DFT code, 6 runs (116 atoms): 172 to 366 s each on 16 vCPUs (AMD EPYC).", "levels of the glass in our DFT code, once with HSE06 and twice with dielectric-dependent PBE0, 6 runs (116 atoms): 298 to 775 s each on 16 vCPUs (AMD EPYC, Intel Xeon).", "melt and quench of the film with PET-MAD, 16 runs (128 atoms): 1,854 to 2,181 s each on 4 vCPUs (AMD EPYC).", "relaxation of the sheet on the film with PET-MAD and D3, 16 runs (164 atoms): 467 to 1,077 s each on 4 vCPUs (AMD EPYC).", "r²SCAN+rVV10 relaxation of the stack in our DFT code, 16 runs (164 atoms): 61 to 167 s each on 16 vCPUs (AMD EPYC, Intel Xeon)."]}